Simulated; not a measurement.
{"formula": "Ba3P3O10Cl", "space_group": "Pca2_1", "property": "formation and cohesive energy", "units": {"formation energy": "eV per atom", "cohesive energy": "eV per atom"}, "notes": ["The measured volume is a single paper's, mostly at room temperature, and other papers' can differ from it by 1 or 2%.", "These energies are for 0 K, without zero-point motion, and without spin–orbit coupling unless their method names it.", "The starting structure is a measured one from the Crystallography Open Database, with 68 atoms in the primitive cell.", "A method without structure_from relaxed the crystal itself. Its time sums all of its runs on this crystal, with any search of magnetic orders. A method with structure_from starts from that ground state, whose runs its time leaves out, and so does one with relaxed_again_from, which then relaxes the crystal by its own method. Runs on elements and free atoms, which many crystals share, are mostly left out too. Machines differ, so like runs' times can differ severalfold. K-points are counted before symmetry."], "calculated": {"the local density approximation": [{"method": "LDA", "program": "our DFT code", "notes": ["Its PAW files were made for PBE, and in tests two programs' LDA formation energies typically differed by 0.01 eV per atom, and by 0.02 in oxides."], "values": {"formation energy": -3.026}, "volume_above_measured_percent": -5.9, "vCPU_hours": 2.0, "longest_run": "Our DFT code, LDA single point with band energies (68 atoms, 12 k-points, bands at 68 k-points): 3.1 min on 16 vCPUs (Intel Xeon)"}], "GGAs": [{"method": "BLYP", "program": "our DFT code", "values": {"formation energy": -2.736}, "volume_above_measured_percent": 8.5, "vCPU_hours": 1.6, "longest_run": "Our DFT code, BLYP single point with band energies (68 atoms, 8 k-points, bands at 24 k-points): 1.7 min on 16 vCPUs (Intel Xeon)"}, {"method": "PBE", "program": "VASP 6.6.1", "values": {"formation energy": -2.704}, "volume_above_measured_percent": 4.1}, {"method": "PBE", "program": "our DFT code", "values": {"formation energy": -2.699}, "volume_above_measured_percent": 4.1, "vCPU_hours": 1.8, "longest_run": "Our DFT code, PBE single point with band energies (68 atoms, 8 k-points, bands at 24 k-points): 2.6 min on 16 vCPUs (Intel Xeon)"}, {"method": "PBEsol", "program": "our DFT code", "values": {"formation energy": -2.779}, "volume_above_measured_percent": -1.4, "vCPU_hours": 1.7, "longest_run": "Our DFT code, PBEsol single point with band energies (68 atoms, 8 k-points, bands at 19 k-points): 2.0 min on 16 vCPUs (Intel Xeon)"}, {"method": "PBEsol", "program": "VASP 6.6.1", "values": {"formation energy": -2.785}, "volume_above_measured_percent": -1.4}, {"method": "revPBE", "program": "our DFT code", "values": {"formation energy": -2.564}, "volume_above_measured_percent": 8.7, "vCPU_hours": 1.7, "longest_run": "Our DFT code, revPBE single point with band energies (68 atoms, 8 k-points, bands at 24 k-points): 2.8 min on 16 vCPUs (AMD EPYC)"}, {"method": "RPBE", "program": "our DFT code", "values": {"formation energy": -2.558}, "volume_above_measured_percent": 10.2, "vCPU_hours": 1.3, "longest_run": "Our DFT code, RPBE single point (68 atoms, 32 k-points): 85 s on 16 vCPUs (AMD EPYC)"}], "GGAs with dispersion forces": [{"method": "BEEF-vdW", "program": "VASP 6.6.1", "values": {"formation energy": -2.75}, "volume_above_measured_percent": 5.4}, {"method": "optB86b-vdW", "program": "VASP 6.6.1", "values": {"formation energy": -2.847}, "volume_above_measured_percent": -0.7}, {"method": "optB88-vdW", "program": "VASP 6.6.1", "values": {"formation energy": -2.893}, "volume_above_measured_percent": 0.1}, {"method": "PBE+D3", "program": "our DFT code", "values": {"formation energy": -2.768}, "volume_above_measured_percent": 0.4, "vCPU_hours": 1.6, "longest_run": "Our DFT code, PBE+D3 relaxation (68 atoms, 8 k-points, 7 steps): 92 s on 16 vCPUs (Intel Xeon)"}, {"method": "rev-vdW-DF2", "program": "VASP 6.6.1", "values": {"formation energy": -2.829}, "volume_above_measured_percent": -0.2}, {"method": "revPBE+D3", "program": "our DFT code", "values": {"formation energy": -2.688}, "volume_above_measured_percent": 1.1, "vCPU_hours": 1.7, "longest_run": "Our DFT code, revPBE+D3 single point with band energies (68 atoms, 8 k-points, bands at 24 k-points): 2.8 min on 16 vCPUs (Intel Xeon)"}, {"method": "rVV10", "program": "VASP 6.6.1", "values": {"formation energy": -2.813}, "volume_above_measured_percent": 1.2}, {"method": "vdW-DF-cx", "program": "VASP 6.6.1", "values": {"formation energy": -2.806}, "volume_above_measured_percent": -1.3}, {"method": "vdW-DF2", "program": "VASP 6.6.1", "values": {"formation energy": -2.848}, "volume_above_measured_percent": 6.5}, {"method": "vdW-DF3-opt2", "program": "VASP 6.6.1", "values": {"formation energy": -2.859}, "volume_above_measured_percent": -1.0}], "meta-GGAs": [{"method": "LAK", "program": "VASP 6.6.1", "values": {"formation energy": -2.973}, "volume_above_measured_percent": 1.4}, {"method": "MS2", "program": "VASP 6.6.1", "values": {"formation energy": -2.804}, "volume_above_measured_percent": 0.2}, {"method": "revTPSS", "program": "VASP 6.6.1", "notes": ["In our tests this functional took one or more elements, which it isn't run on, to energies that seem too low by over 0.1 eV per atom. A compound could do the same."], "values": {"formation energy": -2.738}, "volume_above_measured_percent": 1.1}, {"method": "r²SCAN", "program": "our DFT code", "values": {"formation energy": -2.947, "cohesive energy": 5.65}, "volume_above_measured_percent": 0.4, "vCPU_hours": 1.4, "longest_run": "Our DFT code, r²SCAN single point (68 atoms, 32 k-points): 95 s on 16 vCPUs (AMD EPYC)"}, {"method": "r²SCAN", "program": "VASP 6.6.1", "values": {"formation energy": -2.949, "cohesive energy": 5.63}, "volume_above_measured_percent": 0.4}, {"method": "r²SCAN", "program": "ABINIT 10.8.3", "notes": ["With this program's PAW files, the formation energies of some oxides, nitrides and fluorides lay 0.04 to 0.07 eV per atom from another program's in tests."], "values": {"formation energy": -2.903}, "volume_above_measured_percent": 1.3}, {"method": "r²SCAN+D3", "program": "our DFT code", "values": {"formation energy": -2.984}, "volume_above_measured_percent": -1.2, "vCPU_hours": 1.5, "longest_run": "Our DFT code, r²SCAN+D3 single point (68 atoms, 8 k-points, spin-polarised): 1.7 min on 16 vCPUs (AMD EPYC)"}, {"method": "r²SCAN+D4", "program": "our DFT code", "values": {"formation energy": -2.984}, "volume_above_measured_percent": -0.9, "vCPU_hours": 1.2, "longest_run": "Our DFT code, r²SCAN+D4 single point (68 atoms, 32 k-points): 90 s on 16 vCPUs (Intel Xeon)"}, {"method": "r²SCAN+rVV10", "program": "our DFT code", "values": {"formation energy": -2.995, "cohesive energy": 5.77}, "volume_above_measured_percent": -1.7, "vCPU_hours": 2.6, "longest_run": "Our DFT code, r²SCAN+rVV10 single point with band energies (68 atoms, 8 k-points, bands at 68 k-points): 5.6 min on 16 vCPUs (AMD EPYC)"}, {"method": "SCAN", "program": "VASP 6.6.1", "values": {"formation energy": -2.982}, "volume_above_measured_percent": -0.3}], "hybrid functionals": [{"method": "B3LYP", "program": "our DFT code", "values": {"formation energy": -2.907}, "volume_above_measured_percent": 5.1, "vCPU_hours": 4.0, "longest_run": "Our DFT code, B3LYP relaxation (68 atoms, 4 k-points, 8 steps): 2.7 min on 32 vCPUs (AMD EPYC)"}, {"method": "HSE06", "program": "our DFT code", "values": {"formation energy": -2.836}, "volume_above_measured_percent": 1.6, "vCPU_hours": 4.7, "longest_run": "Our DFT code, HSE06 relaxation (68 atoms, 4 k-points, 9 steps): 4.2 min on 32 vCPUs (AMD EPYC)"}, {"method": "HSE06", "program": "VASP 6.6.1", "values": {"formation energy": -2.839}, "volume_above_measured_percent": 1.6}, {"method": "HSE06+D3", "program": "our DFT code", "values": {"formation energy": -2.921}, "volume_above_measured_percent": -2.7, "vCPU_hours": 5.4, "longest_run": "Our DFT code, r²SCAN+rVV10 single point with band energies (68 atoms, 8 k-points, bands at 68 k-points): 8.3 min on 16 vCPUs (AMD EPYC)"}, {"method": "HSEsol", "program": "our DFT code", "values": {"formation energy": -2.911}, "volume_above_measured_percent": -2.3, "vCPU_hours": 14, "longest_run": "Our DFT code, HSEsol relaxation (68 atoms, 4 k-points, 8 steps): 18 min on 32 vCPUs (AMD EPYC)"}, {"method": "PBE0", "program": "our DFT code", "values": {"formation energy": -2.85}, "volume_above_measured_percent": 1.4, "vCPU_hours": 4.6, "longest_run": "Our DFT code, PBE0 relaxation (68 atoms, 4 k-points, 8 steps): 3.6 min on 32 vCPUs (Intel Xeon)"}, {"method": "r²SCAN0", "program": "our DFT code", "values": {"formation energy": -3.015}, "volume_above_measured_percent": -0.7, "vCPU_hours": 4.6, "longest_run": "Our DFT code, r²SCAN0 relaxation (68 atoms, 4 k-points, 7 steps): 3.3 min on 32 vCPUs (Intel Xeon)"}, {"method": "r²SCANh", "program": "our DFT code", "values": {"formation energy": -2.975}, "volume_above_measured_percent": -0.1, "vCPU_hours": 3.4, "longest_run": "Our DFT code, r²SCAN single point (68 atoms, 32 k-points): 2.1 min on 16 vCPUs (Intel Xeon)"}]}, "without_a_value": [{"methods": ["AM05 in VASP"], "why": "It ran, and gave no value of this that we count. Its report says: Elemental O couldn't be calculated in AM05, so there is no formation energy."}, {"methods": ["r²SCAN-L in VASP"], "why": "Our set-up doesn't run it."}, {"methods": ["OFR2 in VASP"], "why": "Our set-up doesn't run it."}], "notes_on_the_results": {"notes_on_several_methods": [{"methods": "all", "note": "Its formation energy is from bcc Ba (space group Im-3m), black P (space group Cmce; measured enthalpies usually start from red P or else from white P, which lies higher), O₂ molecules and Cl₂ molecules."}]}}